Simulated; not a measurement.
{"formula": "Y2Mo4O15", "space_group": "P2_1/c", "property": "the gap and the moments in a hybrid functional", "method": {"name": "a hybrid functional, starting from the crystal as relaxed in r²SCAN", "program": "dft", "settings": {"hybrid": "PBE0"}, "run_in": "PBE0", "as_run": ["The DFT code calculated the crystal as relaxed in r²SCAN, with no atom moved, in PBE0, which has 25% exact exchange at every range, with the rest of exchange and correlation from PBE."], "in_general": "Bands and any moments are made self-consistent in the hybrid from the ground state's magnetic order, with atoms held and without spin–orbit coupling. The less a crystal screens, the more exact exchange it needs. In our tests against 125 nonmagnetic solids' measured gaps, HSE06 was mostly nearer where PBE0 gave under 5 eV, which averaged 0.5 too wide. PBE0 was nearer above. Beyond 6.5 eV both fell short. The DFT code gives the levels and the moments, and our own scripts find the band edges among them."}, "notes": ["The DFT code calculated the crystal as relaxed in r²SCAN, with no atom moved, in PBE0, which has 25% exact exchange at every range, with the rest of exchange and correlation from PBE."], "structure": {"cell": {"a": 6.818, "b": 9.605, "c": 10.587, "beta": 105.27}, "sites": [["Y", "4e", 0.2892, 0.0231, 0.7246], ["Mo", "4e", 0.1196, 0.0962, 0.1551], ["Mo", "4e", 0.4195, 0.7435, 0.9893], ["O", "2a", 0, 0, 0], ["O", "4e", 0.0523, 0.0292, 0.2914], ["O", "4e", 0.1108, 0.2227, 0.6461], ["O", "4e", 0.2557, 0.6352, 0.3843], ["O", "4e", 0.2814, 0.6529, 0.0821], ["O", "4e", 0.3767, 0.0567, 0.1812], ["O", "4e", 0.3802, 0.168, 0.9006], ["O", "4e", 0.4791, 0.1266, 0.6039]], "relaxed_in": "r²SCAN", "starting_structure": "a measured one from the Crystallography Open Database"}, "values": {"band_gap_by_PBE0_in_eV": 5.57}, "notes_on_the_results": {"notes": ["Band gap (PBE0): 5.57 eV, indirect, from the zone-boundary point k = (0.5, 0, 0) to Γ. The least direct gap is 5.63 eV, at the zone-boundary point k = (0.5, 0, 0). r²SCAN's own gap is 3.76 eV, and its least direct gap is 3.82 eV. Here k is in the reciprocal axes of the conventional cell."]}, "run_times": {"this_calculation": ["PBE0 single point with band energies (42 atoms, 12 k-points, bands at 7 k-points): 2.0 min on 32 vCPUs (Intel Xeon)."]}}